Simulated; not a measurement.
{"formula": "Rb3KMo2O8", "space_group": "P-3m1", "property": "Bader charges", "method": {"name": "r²SCAN, with Bader's analysis of the density", "program": "our DFT code", "known_error": "In our tests on over 100 crystals, our DFT code's and VASP's mean charges of an element differed by 0.01 e in the median, and by about 0.3 e at most, in perchlorates, where our DFT code's match a calculation with all the electrons."}, "notes": ["A Bader charge is not an oxidation state: in a salt it's usually smaller, and in an alloy it also counts how the atoms share the space.", "Our own script averages the atoms' charges, and gives any maximum of the density on a bond between two like atoms of a non-metal or metalloid to those atoms.", "The remaining notes are on the crystal's structure and ground state.", "In a wide-gap oxide of Ti, V, Nb, Ta, Mo or W, the gap in r²SCAN is typically 0 to 15% below the measured edge of absorption, by our tests."], "structure": {"cell": {"a": 6.324, "c": 8.09}, "sites": [["Rb", "1a", 0, 0, 0], ["Rb", "2d", "1/3", "2/3", 0.3406], ["K", "1b", 0, 0, 0.5], ["Mo", "2d", "1/3", "2/3", 0.7929], ["O", "2d", "1/3", "2/3", 0.0097], ["O", "6i", 0.1823, 0.8177, 0.7137]], "relaxed_in": "r²SCAN", "starting_structure": "a calculated one from the Alexandria database"}, "values": {"mean_charges_e": {"Rb": 0.89, "K": 0.87, "Mo": 2.66, "O": -1.11}, "mean_basin_volumes_Å3": {"Rb": 27.3, "K": 18.5, "Mo": 11.2, "O": 19.7}}, "ground_state": {"method": "r²SCAN", "program": "our DFT code", "energy_above_hull_meV_per_atom": 7, "magnetic_order": "none"}, "run_times": {"this_property": ["Our DFT code, r²SCAN single point with Bader charges (14 atoms, 144 k-points): 21 s on 4 vCPUs (Intel Xeon)."]}}